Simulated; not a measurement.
{"property": "capture of carriers at a defect's level", "host": "wurtzite GaN", "formula": "GaN", "space_group": "P6_3mc", "defect": "an interstitial Mo", "symbol": "Mo_i", "level": "(+3/+2)", "series": ["Capture at the levels of Mo_i in wurtzite GaN", "Capture at the (+3/+2) level of Mo_i in wurtzite GaN, alone and with a neighbouring defect", "Capture at the (+3/+2) level of interstitials in wurtzite GaN", "Capture at the (+3/+2) level of interstitial Mo, in several hosts"], "method": "Every value is calculated by DFT, and not measured, in our plane-wave PAW DFT code. Each is under its method's name: the screened hybrid HSE06; DD-r²SCAN, which is r²SCAN with a share of 1/ε∞ = 0.184 of unscreened exact exchange; the middle-range hybrid HISS; or plain r²SCAN, whose gap is too narrow. The cell has 156 sites, on r²SCAN's lattice, with one mean-value k-point and smooth cutoffs centred on 480 eV (HSE06 and HISS) and 510 eV (DD-r²SCAN and r²SCAN). Each charge's start came from a search of many sites, shapes and spins in r²SCAN and HSE06. HSE06 relaxed those starts. To find two states that a downhill path joins, one charge's structure is then given the other charge and relaxed. Each method relaxed both states at those spins, and followed each along the line through the minima, with closed shells kept unpolarised. Lower electronic states were searched for at both minima's structures, and not at the other points. The points take a looser SCF tolerance than the default, which moved a test's energy by under 0.2 meV. Where the carrier leaves its orbital on the defect, the difference of the two curves is extended as a straight line. Levels have Kumagai and Oba's correction (Phys. Rev. B 89, 195205), and count from that method's own band edges. The ions beyond the cell are added, as a second vibration that a point charge displaces, to the relaxation energies, Huang–Rhys factors, light, barriers and cross-sections. Cross-sections follow Alkauskas, Yan and Van de Walle (Phys. Rev. B 90, 075202), on each method's anharmonic curves. All take HSE06's electron–phonon coupling with the bands within 26 meV of the edge, uncorrected for the cell's charge, and a point charge's Sommerfeld factor at HSE06's harmonic mean mass. That analysis is by our own code. There is no spin–orbit coupling, dispersion term, vibrational entropy or narrowing of the gap by vibrations.", "lab_check": {"result": "This kind missed most of the marks that were set before it was compared with measurements. Only its levels passed. The figures are HSE06's, mostly for Si, Ge and GaN, and no gate oxide or silicon nitride was checked.", "levels": "Passed in HSE06 and DD-r²SCAN, and missed in the other two. 55 of 57 were found, and missed by 0.13 eV on average (10% of the gap), and by up to 0.67. DD-r²SCAN's missed by 0.13, HISS's by 0.18 and r²SCAN's by 0.28. Differences within a host missed by 0.14 eV, which is 90% of their mean size, though those over 0.2 eV had the right sign in 93% of pairs. The only three in oxides (Ga₂O₃ and ZnO) were all about 0.4 eV too shallow (34 to 71% of their depth). HSE06's gaps of GaN and AlN are 8% too narrow, and the other hybrids' 5 to 16% too wide. Oxides' gaps may be further off.", "relaxation_energies": "Missed. 20 were too large by 0.17 eV on average (53% of the measured mean), as an offset and not a factor, and the other hybrids' were larger still. In GaN about 0.07 eV of that comes from how the measured ones are defined. Changes within a host were good to 28%, and those over 0.1 eV had the right sign in 96% of pairs. Ten phonon energies were 37% too low, largely as they leave out the ions beyond the cell.", "light": "Missed. All 16 energies were too low, by 0.45 eV on average (17%; DD-r²SCAN's missed by 12% and HISS's by 11%) and by up to 1.3 in ZnO, though changes over 0.2 eV within a host all had the right sign. Ten widths in GaN were within 11% on average, but their order was unreliable.", "cross_sections": "Missed badly. 30 of 44 got a value. The 16 that release under three times their relaxation energy were off by a median factor of 10, and by up to 10⁵. The other 14 were off by a median factor of about 6,000, and by up to 10¹⁰ or more, nearly all too low, as were all 7 at attractive centres.", "barriers": "Missed. The cross-sections' own had a value for only 11, which missed by 0.02 eV on average, or as much as their size. Of the 16 classical barriers on the curves, 8 were under 0.1 eV, and the rest were 0.12 to 2.3 eV. So a high barrier or a small cross-section here doesn't show that the real capture is slow."}, "known_error": "A random sample, of 69 levels of 25 defects, was repeated in HSE06 in a cell about twice as large, at one k-point. In gaps over 2 eV the levels moved by 0.3% of the gap on average, the relaxation energies by 1.5% of their mean and the barriers by 5% of theirs. In narrower gaps those were 1.3%, 7% and 27%, the last mostly in a few cases. Cross-sections typically moved under twofold, but at worst by over 10⁵ (in Ge). By the later, fuller set of those repeats, about one in nine distances between the minima, and one in seven Huang–Rhys factors, moved by 10% or more. Searching 26 crossings in all coordinates changed their barriers by about 20% of their mean, and lowered 5 by over 0.1 eV. In a small cell, VASP's HSE06 repeated 172 sums of the two relaxation energies to 0.3% of their mean in the wider gaps, and to 0.5% in the narrower. In one more it ended in another electronic state, and was 55% higher. A barrier that rests on an extended curve is rough. Searching 47 defects again, with three times the random moves, found a state that was over 0.1 eV lower at 5 of their 154 stable charges (3%), all in oxides.", "definitions": "Q is the mass-weighted distance along the straight line from the higher charge's minimum (x = 0) to the lower's (x = 1). A charge's relaxation energy is its energy at the other's structure above its own minimum. Its phonon energy is from the cell's curvature along Q about that minimum, and its Huang–Rhys factor counts the phonons in its relaxation. A barrier on the curves is the least classical energy at which the two states meet, with the carrier at its band's edge. Tunnelling or a crossing off the line can make a real activation energy far lower, and a repulsive centre's field adds to it. Marcus's is (released − λ)²/4λ, for the mean relaxation energy λ, where the two are within twofold. A capture is inverted if it releases more than the final charge's relaxation energy. Light's energies are vertical ones, between the level and that band's edge. They're given where they lie in the gap and both charges keep the carrier on the defect, and don't show that it glows. A width is at half height, for a Gaussian. It takes one vibration along the line for all those in the cell, and so is narrower than they would give wherever soft and stiff ones both take part. A cross-section is for direct capture by many phonons alone, into one final structure, and is the coefficient over √(3kT/m), with the density-of-states mass. It leaves out capture through excited or hydrogen-like states, other vibrations, Auger capture and light, so a real one can be far larger. The carrier is taken to be in its band, though many oxides trap holes by themselves. A host's atom between the sites, with an empty site beside it, has sometimes just swung aside by about 1 Å, with its bonds whole. A small v is a vacancy.", "band_gap_eV": {"HSE06": 3.21, "DD-r²SCAN": 3.69, "HISS": 4.06, "r²SCAN": 2.36}, "level_above_valence_band_eV": {"HSE06": 1.56, "DD-r²SCAN": 1.83, "HISS": 1.96, "r²SCAN": 1.02}, "distance_between_the_minima_u½Å": {"HSE06": 2.32, "DD-r²SCAN": 2.28, "HISS": 2.39, "r²SCAN": 2.45}, "longest_move_of_an_atom_Å": {"HSE06": 0.22, "DD-r²SCAN": 0.21, "HISS": 0.23, "r²SCAN": 0.23}, "part_of_each_relaxation_energy_from_ions_beyond_the_cell_eV": 0.14, "states": [{"charge": 3, "net_spin_μB": 3, "structure_in_HSE06": "One Mo lies between the sites, with 6 N at 2.04 to 2.45 Å and 5 Ga at 2.43 to 2.69 Å. Of the host's other atoms, these have drawn together: Ga–Ga from 3.18 to 2.62 Å and N–Ga from 3.23 to 2.22 Å. Of the host's other atoms, these have drawn apart: N–Ga from 1.95 to 2.98 Å.", "relaxation_energy_eV": {"HSE06": 0.72, "DD-r²SCAN": 0.76, "HISS": 0.78, "r²SCAN": 0.74}, "phonon_energy_meV": {"HSE06": 31, "DD-r²SCAN": 32, "HISS": 31, "r²SCAN": 30}, "Huang_Rhys_factor": {"HSE06": 20.0, "DD-r²SCAN": 21.0, "HISS": 22.0, "r²SCAN": 22.0}}, {"charge": 2, "net_spin_μB": 2, "structure_in_HSE06": "One Mo lies between the sites, with 6 N at 2.08 to 2.44 Å and 5 Ga at 2.31 to 2.69 Å. Of the host's other atoms, these have drawn apart: N–Ga from 1.95 to 2.82 Å.", "relaxation_energy_eV": {"HSE06": 0.7, "DD-r²SCAN": 0.73, "HISS": 0.76, "r²SCAN": 0.7}, "phonon_energy_meV": {"HSE06": 30, "DD-r²SCAN": 32, "HISS": 31, "r²SCAN": 29}, "Huang_Rhys_factor": {"HSE06": 20.0, "DD-r²SCAN": 20.0, "HISS": 22.0, "r²SCAN": 21.0}}], "electron_capture": {"reaction": "Mo_i(+3) + e⁻ → Mo_i(+2)", "centre": "attractive", "energy_released_eV": {"HSE06": 1.66, "DD-r²SCAN": 1.86, "HISS": 2.09, "r²SCAN": 1.35}, "barrier_rests_on_an_extended_curve_in": "HSE06, DD-r²SCAN, HISS and r²SCAN", "Marcus's_barrier_eV": {"HSE06": 0.32, "DD-r²SCAN": 0.42, "HISS": 0.57, "r²SCAN": 0.14}, "emitted_light_eV": {"HSE06": 0.95, "DD-r²SCAN": 1.13, "HISS": 1.34, "r²SCAN": 0.65}, "its_width_at_0_K_eV": {"HSE06": 0.39, "DD-r²SCAN": 0.41, "HISS": 0.41, "r²SCAN": 0.38}, "absorbed_light_that_frees_the_carrier_eV": {"HSE06": 2.37, "DD-r²SCAN": 2.62, "HISS": 2.87, "r²SCAN": 2.09}, "doubts_on_the_cross_section": "An attractive centre often captures much faster through its hydrogen-like states.", "direct_multiphonon_cross_section_at_300_K_cm²": {"HSE06": 1.8e-17, "DD-r²SCAN": 1.3e-18, "HISS": 3.9e-20, "r²SCAN": 1.4e-15}, "its_range_among_the_hybrids_in_decades": 2.7, "in_HSE06": {"coupling_eV_per_u½Å": 0.023, "coupling_taken_at": "Mo_i(+2)", "Sommerfeld_factor_at_300_K": 22.0, "coefficient_at_300_K_cm³_per_s": 4.7e-10, "cross_section_cm²": {"150 K": 8.5e-18, "450 K": 4.9e-17}, "its_activation_energy_near_300_K_eV": 0.05}}, "hole_capture": {"reaction": "Mo_i(+2) + h⁺ → Mo_i(+3)", "centre": "repulsive", "energy_released_eV": {"HSE06": 1.56, "DD-r²SCAN": 1.83, "HISS": 1.96, "r²SCAN": 1.02}, "barrier_on_the_curves_eV": {"r²SCAN": 0.03}, "Marcus's_barrier_eV": {"HSE06": 0.25, "DD-r²SCAN": 0.39, "HISS": 0.47, "r²SCAN": 0.03}, "emitted_light_eV": {"HSE06": 0.84, "DD-r²SCAN": 1.07, "HISS": 1.19, "r²SCAN": 0.28}, "its_width_at_0_K_eV": {"HSE06": 0.4, "DD-r²SCAN": 0.42, "HISS": 0.42}, "absorbed_light_that_frees_the_carrier_eV": {"HSE06": 2.26, "DD-r²SCAN": 2.56, "HISS": 2.72, "r²SCAN": 1.71}, "doubts_on_the_cross_section": "A point charge overstates the repulsion of so heavy or weakly screened a carrier.", "direct_multiphonon_cross_section_at_300_K_cm²": {"HSE06": 1.2e-22, "DD-r²SCAN": 4.7e-24, "HISS": "under 1e-24", "r²SCAN": 3.2e-20}, "in_HSE06": {"coupling_eV_per_u½Å": 0.0066, "coupling_taken_at": "Mo_i(+3)", "Sommerfeld_factor_at_300_K": 7.2e-05, "coefficient_at_300_K_cm³_per_s": 1.2e-15, "cross_section_cm²": {"150 K": 1.7e-24, "450 K": 1.4e-21}, "its_activation_energy_near_300_K_eV": 0.16}}, "agreement_between_methods": {"the_level_lies": {"in the gap's lower half": "HSE06, DD-r²SCAN, HISS and r²SCAN"}, "the_lower_barrier_on_the_curves_is": {"the hole's": "HSE06, DD-r²SCAN, HISS and r²SCAN"}, "the_electron's_capture_is": {"inverted": "HSE06, DD-r²SCAN, HISS and r²SCAN"}, "the_hole's_capture_is": {"inverted": "HSE06, DD-r²SCAN, HISS and r²SCAN"}, "range_of_λ_among_the_hybrids_as_percent_of_its_mean": 8}, "atoms_in_HSE06": {"orbital_that_takes_the_carrier": "By Löwdin's projections at x = 0.5 and one k-point, which can make like atoms differ, it has 64% on Mo1 (mostly d), 5% on N5 (mostly p) and 5% on N4 (mostly p), and 1% on the half of the atoms that is furthest from the defect.", "bonds_and_near_distances_that_change_most_Å_from_+3_to_+2": ["N7–Ga3 2.216 → 2.491", "Mo1–Ga3 2.478 → 2.307", "Ga4–Ga3 2.620 → 2.725", "N4–Ga3 1.981 → 2.069", "N5–Ga3 1.981 → 2.064", "N2–Mo1 2.186 → 2.253"], "columns": "atom | place at x = 0, in Å from the defect's middle | move to x = 1, in Å | moments at x = 0 and 1, in μB | Bader charges likewise", "nearest_atoms": ["Mo1 | 0.00 0.00 0.00 | 0.02 -0.01 -0.03 | 2.02 1.40 | 1.48 1.15", "N1 | 1.36 -0.78 1.30 | 0.00 0.00 0.06 | 0.17 0.13 | -1.61 -1.64", "N2 | -0.16 1.89 1.09 | 0.00 0.03 0.01 | 0.10 0.05 | -1.67 -1.68", "N3 | -1.72 -0.81 1.09 | -0.03 -0.02 0.01 | 0.10 0.05 | -1.67 -1.68", "N4 | -0.21 -1.70 -1.44 | -0.07 -0.06 -0.04 | 0.08 0.03 | -1.66 -1.66", "N5 | 1.38 1.04 -1.44 | 0.02 0.09 -0.04 | 0.08 0.03 | -1.66 -1.66", "Ga1 | -0.23 2.23 -0.95 | 0.04 0.00 0.02 | 0.05 0.04 | 1.63 1.63", "Ga2 | -2.05 -0.91 -0.96 | 0.02 -0.04 0.02 | 0.05 0.04 | 1.63 1.63", "N6 | -1.73 1.00 -1.41 | 0.02 -0.01 0.00 | 0.02 0.03 | -1.66 -1.67", "Ga3 | 1.59 -0.91 -1.67 | 0.01 -0.01 0.22 | 0.06 0.02 | 1.61 1.47", "N7 | 1.44 -0.83 -3.88 | -0.01 0.01 -0.06 | 0.01 0.00 | -1.72 -1.71", "Ga4 | 3.17 -1.82 -3.54 | -0.05 0.03 0.01 | 0.00 0.00 | 1.68 1.69"]}, "curves_in_HSE06": {"columns": "x | Q in u½Å | the cell's energy in eV above its own minimum, of Mo_i(+3) | of Mo_i(+2). Brackets mark a point that the curve leaves out, as one charge's electrons are changing their state there or before it, and a dash one that wasn't obtained.", "points": ["-1.83 | -4.25 | 2.661 | –", "-1.41 | -3.28 | 1.442 | –", "-0.97 | -2.25 | 0.626 | (2.035)", "-0.49 | -1.13 | 0.150 | 1.212", "0.00 | 0.00 | 0.000 | 0.559", "0.25 | 0.58 | 0.037 | 0.319", "0.50 | 1.16 | 0.146 | 0.144", "0.75 | 1.74 | 0.326 | 0.037", "1.00 | 2.32 | 0.574 | 0.000", "1.49 | 3.46 | 1.264 | 0.149", "1.98 | 4.60 | 2.218 | 0.611", "2.47 | 5.73 | 3.438 | 1.407", "2.98 | 6.92 | (4.909) | 2.601"]}, "host_crystal": {"primitive_cell_Å": ["3.1839 0.0000 0.0000", "-1.5920 2.7574 0.0000", "0.0000 0.0000 5.1846"], "supercell_matrix": [[3, -1, 1], [-2, -3, 2], [1, -2, -2]], "nearest_image_Å": 12.6, "means_over_directions_in_r²SCAN": {"optical_permittivity": 5.43, "static_permittivity": 9.95, "mean_longitudinal_optical_phonon_meV": 91}, "masses_of_one_band_and_valley_in_HSE06": {"electron": {"density_of_states": 0.2, "harmonic_mean": 0.2}, "hole": {"density_of_states": 1.4, "harmonic_mean": 0.51}}}, "run_times": ["HSE06 relaxation and search for lower electronic states in our DFT code, 3 runs (157 atoms): 29 to 37 s each on one H100.", "HSE06 in our DFT code: both charges' relaxations, the points of both curves, and the searches for lower electronic states (157 atoms): 244 s on one H100.", "HSE06 relaxation of the perfect supercell, and band edges in the primitive cell, in our DFT code (156 atoms): 19 s on one H200.", "HSE06 electron–phonon couplings with the band edges in our DFT code (157 atoms): 161 s on one H100.", "DD-r²SCAN in our DFT code: both charges' relaxations, the points of both curves, and the searches for lower electronic states (157 atoms): 292 s on one H100.", "DD-r²SCAN relaxation of the perfect supercell, and band edges in the primitive cell, in our DFT code (156 atoms): 17 s on one H200.", "HISS in our DFT code: both charges' relaxations, the points of both curves, and the searches for lower electronic states (157 atoms): 291 s on one H100.", "HISS relaxation of the perfect supercell, and band edges in the primitive cell, in our DFT code (156 atoms): 28 s on one H200.", "r²SCAN in our DFT code: both charges' relaxations, the points of both curves, and the searches for lower electronic states (157 atoms): 1,176 s on 32 vCPUs (Intel Xeon).", "r²SCAN relaxation of the perfect supercell, and band edges in the primitive cell, in our DFT code (156 atoms): 12 s on one H200."]}